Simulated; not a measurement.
{"formula": "ScNi5Al2", "space_group": "I4/mmm", "property": "electric field gradients and quadrupole couplings", "method": {"name": "r²SCAN", "program": "our DFT code", "known_error": "In our tests on 74 crystals, 83 quadrupole couplings of various elements lay typically 10% from the measured ones, and within 25% four times in five, though small ones can be far off."}, "notes": ["The gradients are for atoms at rest. Vzz is the tensor's principal value of largest size. A coupling is the size of eQVzz/h, for the isotope's tabulated quadrupole moment Q (Stone, IAEA, INDC(NDS)-0833, 2021). A site's number counts its element's sites in the structure's order."], "caution": "Some of these results are doubtful; see the notes after them.", "values": {"sites": {"Sc": {"Vzz_1e21_V_per_m2": -0.33, "asymmetry": 0.0, "isotope": "45Sc", "quadrupole_coupling_size_MHz": 1.76, "highest_NQR_line_MHz": 0.377}, "Ni1": {"Vzz_1e21_V_per_m2": -4.12, "asymmetry": 0.0, "isotope": "61Ni", "quadrupole_coupling_size_MHz": 16.1, "highest_NQR_line_MHz": 8.06}, "Ni2": {"Vzz_1e21_V_per_m2": -2.12, "asymmetry": 0.07, "isotope": "61Ni", "quadrupole_coupling_size_MHz": 8.31, "highest_NQR_line_MHz": 4.16}, "Al": {"Vzz_1e21_V_per_m2": -0.35, "asymmetry": 0.0, "Vzz_axis": "along c", "isotope": "27Al", "quadrupole_coupling_size_MHz": 1.25, "highest_NQR_line_MHz": 0.374}}}, "structure": {"cell": {"a": 3.794, "c": 13.463}, "sites": [["Sc", "2a", 0, 0, 0], ["Ni", "2b", 0, 0, 0.5], ["Ni", "8g", 0, 0.5, 0.1358], ["Al", "4e", 0, 0, 0.2519]], "relaxed_in": "r²SCAN", "starting_structure": "a guess, made by putting other elements into a structure that a learned potential had relaxed, and scaling its cell"}, "ground_state": {"method": "r²SCAN", "program": "our DFT code", "energy_above_hull_meV_per_atom": 21, "magnetic_order": "none"}, "notes_on_the_results": {"notes": ["By Löwdin's projections, Al's p orbital along the axis of Vzz holds 0.98 electrons, and the two across it 0.80 each on average. These counts move charge from anions to cations, so they compare only between sites with like neighbours, and to about 0.03 electron. In our tests an imbalance of under 0.2 electron followed the gradient poorly.", "The gradient at Ni1 and Ni2 is less sure than the known error says. In our repeats of gradients over 0.3 × 10²¹ V/m² that passed our other checks, our DFT code's and VASP's sizes differed by over a quarter at 17 of 48 sites of Ni and 12 of 44 of Ir, against 4% of all others.", "At Sc, Ni1 and Ni2, a coarser mesh of k-points may change the gradient by up to a quarter, or by 0.04 × 10²¹ V/m² where it is small."]}, "run_times": {"this_property": ["Our DFT code, r²SCAN single point with electric field gradients (8 atoms, 4,096 k-points): 17 s on 16 vCPUs (AMD EPYC).", "Our DFT code, r²SCAN single point with electric field gradients (8 atoms, 1,944 k-points): 28 s on 4 vCPUs (AMD EPYC).", "Our DFT code, r²SCAN single point (8 atoms, 972 k-points): 22 s on 4 vCPUs (AMD EPYC).", "Together these used 7.9 vCPU-minutes."]}}